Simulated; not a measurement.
{"material": "amorphous Fe₅₈Co₂₈Zr₁₄", "nominal_atomic_percent": {"Co": 28.0, "Fe": 58.0, "Zr": 14.0}, "how_its_cells_were_made": "The learned potential PET-OMat-S 1.0 cooled 4 melts of about 100 atoms (starting temperature 1500 to 1900 K) at 12 to 15 K/ps, with its pressure corrected to DFT's, to 45% of their starting temperature, and then to 300 K in a few ps. VASP, in r²SCAN at one k-point, with collinear spin from a ferromagnetic start, then relaxed each glass's atoms and volume at 0 K. So fast a quench leaves more disorder than a real glass has, and the composition may really crystallise or unmix.", "cell": "Number 3 of 4. One cell's values scatter about the glass's.", "atoms_in_the_cell": {"Co": 28, "Fe": 58, "Zr": 14}, "structure": {"method": "A learned potential's quench, relaxed in r²SCAN by VASP.", "cubic_cell_side_angstrom": 10.95, "positions_angstrom": {"Co": [[10.83, 2.34, 5.74], [8.76, 3.48, 4.42], [4.71, 4.35, 8.91], [9.38, 10.67, 2.31], [3.99, 3.0, 2.82], [5.58, 1.15, 2.19], [5.81, 9.17, 5.39], [4.3, 1.99, 8.13], [0.26, 10.85, 3.85], [7.83, 3.63, 10.82], [3.3, 3.94, 7.01], [0.1, 4.66, 4.68], [0.66, 0.38, 1.55], [3.86, 6.3, 10.53], [7.1, 9.92, 1.65], [3.87, 10.55, 7.11], [9.69, 1.65, 0.83], [6.14, 3.48, 1.58], [6.71, 5.06, 3.41], [3.91, 1.98, 5.58], [0.04, 4.99, 1.89], [2.82, 1.33, 0.9], [5.03, 5.72, 6.89], [6.89, 7.72, 3.11], [2.71, 7.61, 3.28], [7.34, 5.87, 1.32], [1.94, 7.71, 9.99], [6.15, 9.3, 7.87]], "Fe": [[9.21, 4.28, 9.03], [7.06, 0.95, 0.1], [8.41, 8.72, 8.8], [4.3, 8.01, 7.09], [9.58, 5.92, 0.32], [0.66, 6.62, 3.54], [2.34, 1.46, 3.26], [3.02, 6.0, 8.37], [1.8, 9.93, 10.93], [7.07, 4.93, 8.17], [9.07, 1.85, 9.64], [10.02, 10.72, 8.54], [3.71, 4.1, 0.74], [10.56, 8.25, 9.78], [6.93, 4.89, 5.62], [3.4, 9.03, 5.1], [6.57, 2.5, 9.0], [8.7, 3.94, 2.0], [9.65, 6.5, 8.26], [10.13, 8.7, 7.09], [6.72, 9.36, 10.29], [2.02, 3.22, 5.12], [1.54, 3.2, 1.28], [8.82, 0.93, 4.63], [8.42, 8.08, 1.01], [6.85, 10.64, 3.84], [3.23, 8.16, 1.06], [7.68, 0.15, 8.75], [2.09, 0.15, 5.35], [0.64, 1.12, 10.29], [8.29, 10.18, 6.59], [4.0, 8.88, 9.49], [5.61, 7.03, 8.95], [10.55, 6.78, 5.8], [5.22, 6.94, 4.81], [10.93, 1.98, 8.17], [1.99, 6.0, 1.16], [4.88, 8.87, 2.99], [4.37, 0.21, 4.08], [0.94, 8.77, 5.04], [4.85, 2.19, 10.74], [0.68, 5.73, 9.98], [2.09, 1.72, 7.2], [3.04, 0.56, 9.51], [7.95, 1.56, 2.35], [2.42, 9.95, 2.85], [10.62, 3.58, 10.75], [1.02, 7.23, 7.79], [9.29, 10.34, 10.86], [2.21, 4.6, 3.2], [5.37, 0.19, 9.2], [9.15, 4.92, 6.38], [5.67, 3.33, 6.81], [4.39, 4.41, 4.83], [10.64, 0.02, 6.18], [5.89, 5.05, 10.69], [7.75, 6.58, 9.91], [5.78, 7.67, 0.64]], "Zr": [[4.58, 5.96, 2.35], [10.74, 2.47, 3.12], [8.99, 6.12, 3.54], [0.23, 8.36, 1.6], [6.05, 0.63, 6.48], [9.13, 9.05, 4.3], [1.6, 9.81, 7.94], [7.52, 7.34, 6.54], [6.35, 2.56, 4.23], [0.61, 4.51, 7.38], [4.57, 10.4, 0.74], [2.52, 6.28, 5.59], [2.34, 3.32, 9.59], [8.49, 2.38, 6.99]]}}, "density": {"method": "The volume that VASP's r²SCAN gave after the learned potential's quench.", "known_error": "Against 31 measured amorphous metals it was 3% high on average, and its root-mean-square error in a change was 9%.", "g_per_cm3": 7.8}}